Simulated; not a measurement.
{"formula": "C13H13N3O3", "space_group": "P-1", "property": "spin–orbit splittings at the band edges", "method": {"name": "r²SCAN with spin–orbit coupling", "program": "dft", "known_error": "In our tests on 11 semiconductors with no atom heavier than tellurium, r²SCAN's split-off energies were typically 5% under the measured ones (in Carrier and Wei, arXiv:cond-mat/0403409), while its gaps are usually too narrow, and its spin splittings have had only one test against measurement (Sakano et al., arXiv:1205.3005)."}, "notes": ["The bands, and so the gap, were made self-consistent with spin–orbit coupling, with no atom moved.", "The crystal has an inversion, which with time reversal keeps every level twofold, so no band's spins are split.", "Coordinates of k are in the reciprocal axes of the conventional cell."], "caution": "The crystal's structure or ground state is in some doubt; see the notes after the results.", "structure": {"cell": {"a": 7.871, "b": 8.094, "c": 10.227, "alpha": 67.89, "beta": 75.48, "gamma": 76.19}, "sites": [["C", "2i", 0.0053, 0.3249, 0.1635], ["C", "2i", 0.1318, 0.7812, 0.8035], ["C", "2i", 0.1568, 0.5181, 0.147], ["C", "2i", 0.2285, 0.1549, 0.0119], ["C", "2i", 0.2484, 0.1509, 0.4342], ["C", "2i", 0.2559, 0.4453, 0.5138], ["C", "2i", 0.2542, 0.0016, 0.3962], ["C", "2i", 0.2692, 0.4101, 0.0727], ["C", "2i", 0.2985, 0.729, 0.7412], ["C", "2i", 0.3955, 0.2397, 0.3873], ["C", "2i", 0.4058, 0.9382, 0.3128], ["C", "2i", 0.4484, 0.9737, 0.733], ["C", "2i", 0.4489, 0.8223, 0.6978], ["H", "2i", 0.0944, 0.9054, 0.8287], ["H", "2i", 0.1306, 0.1974, 0.5006], ["H", "2i", 0.1345, 0.489, 0.4683], ["H", "2i", 0.1392, 0.9335, 0.4325], ["H", "2i", 0.1559, 0.1955, 0.9237], ["H", "2i", 0.2046, 0.0225, 0.0878], ["H", "2i", 0.2344, 0.3393, 0.618], ["H", "2i", 0.2922, 0.5595, 0.5259], ["H", "2i", 0.3224, 0.6035, 0.7193], ["H", "2i", 0.33, 0.0216, 0.798], ["H", "2i", 0.3702, 0.1504, 0.9698], ["H", "2i", 0.4038, 0.4108, 0.0145], ["H", "2i", 0.4085, 0.8223, 0.283], ["O", "2i", 0.0869, 0.7586, 0.2261], ["O", "2i", 0.3518, 0.7063, 0.1037], ["O", "2i", 0.4018, 0.3859, 0.4182], ["N", "2i", 0.0048, 0.5339, 0.7975], ["N", "2i", 0.172, 0.2887, 0.0835], ["N", "2i", 0.2004, 0.6683, 0.1607]], "relaxed_in": "r²SCAN+rVV10", "starting_structure": "a measured one from the Crystallography Open Database"}, "values": {"r²SCAN_gap_without_the_coupling_eV": 1.38, "r²SCAN_gap_with_the_coupling_eV": 1.38, "valence_top_at": "zone-boundary point k = (0.5, 0.5, 0)", "conduction_bottom_at": "near k = (0.29, 0.42, 0.54)", "valence_spin_splitting_meV": 0, "valence_spin_splitting_coefficient_α_eV_Å": 0, "conduction_spin_splitting_meV": 0, "conduction_spin_splitting_coefficient_α_eV_Å": 0}, "ground_state": {"method": "r²SCAN+rVV10", "program": "dft", "energy_above_hull_meV_per_atom": 325, "magnetic_order": "none"}, "notes_on_the_results": {"notes": ["Without the coupling, neither edge is a threefold level that lies clear of the other bands, so no split-off energy is given.", "The remaining notes are on the crystal's structure and ground state.", "In our tests on crystals of molecules, so narrow a gap in r²SCAN+rVV10 was typically 25 to 40% narrower than HSE06's, which may itself be too narrow."]}, "run_times": {"this_property": ["r²SCAN single point, 2 runs (64 atoms): 15 s (18 k-points) and 36 s (80 k-points) on 16 vCPUs (Intel Xeon).", "r²SCAN single point with band energies, 2 runs (64 atoms, 18 k-points): 22 s (bands at 38 k-points) and 56 s (bands at 95 k-points) on 16 vCPUs (Intel Xeon).", "r²SCAN+SOC single point with band energies (64 atoms, 18 k-points, with a search for the band edges over many further k-points): 52 s on 16 vCPUs (Intel Xeon).", "Together these used 48 vCPU-minutes."]}}